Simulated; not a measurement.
{"formula": "Rb3InP2", "space_group": "P-1", "property": "effective masses", "method": {"name": "r²SCAN+rVV10 without spin–orbit coupling or phonons, as the bare bands' conductivity masses, averaged over each edge's carriers at 300 K", "program": "The DFT code and BoltzTraP2 26.3.1", "known_error": "In our tests against HSE06 with spin–orbit coupling, r²SCAN's mean masses were 8% off for the electrons of 12 semiconductors and 13% off for the holes of nine, which were mostly too light."}, "notes": ["A carrier's mass is the harmonic mean over directions.", "The distance to the next band is the least at one k-point, among the states within 0.1 eV of the edge.", "Values are capped at 50 mₑ. A heavier mass is only rough, and the interpolation's noise can make it far too light.", "Coordinates of k are in the reciprocal axes of the conventional cell."], "caution": "The crystal's structure or ground state is in some doubt; see the notes after the results.", "structure": {"cell": {"a": 9.358, "b": 12.437, "c": 15.808, "alpha": 97.32, "beta": 106.85, "gamma": 106.39}, "sites": [["Rb", "2i", 0.0209, 0.0976, 0.1964], ["Rb", "2i", 0.0206, 0.2654, 0.82], ["Rb", "2i", 0.0786, 0.3938, 0.0918], ["Rb", "2i", 0.1474, 0.5871, 0.4746], ["Rb", "2i", 0.1628, 0.0782, 0.6541], ["Rb", "2i", 0.2149, 0.5856, 0.756], ["Rb", "2i", 0.3171, 0.8798, 0.4819], ["Rb", "2i", 0.3317, 0.7449, 0.119], ["Rb", "2i", 0.3845, 0.8781, 0.9143], ["Rb", "2i", 0.3971, 0.3964, 0.3562], ["Rb", "2i", 0.4171, 0.0628, 0.2513], ["Rb", "2i", 0.4637, 0.4226, 0.8053], ["In", "2i", 0.0762, 0.2314, 0.4422], ["In", "2i", 0.1746, 0.1083, 0.0113], ["In", "2i", 0.4229, 0.3545, 0.0085], ["In", "2i", 0.4384, 0.2827, 0.5788], ["P", "2i", 0.1234, 0.8994, 0.0384], ["P", "2i", 0.1885, 0.8048, 0.6602], ["P", "2i", 0.2303, 0.3778, 0.5906], ["P", "2i", 0.2765, 0.1284, 0.4316], ["P", "2i", 0.2858, 0.5112, 0.9624], ["P", "2i", 0.2937, 0.6588, 0.3129], ["P", "2i", 0.3139, 0.1547, 0.8907], ["P", "2i", 0.3737, 0.2773, 0.1485]], "relaxed_in": "r²SCAN+rVV10", "starting_structure": "a calculated one from the Materials Project"}, "values": {"electron_mass_mₑ": 0.24, "electron_masses_by_direction_mₑ": {"at 19° from the normal to the bc plane": 0.22, "at 4° from [1−1−1]": 0.23, "at 14° from [01−1]": 0.28}, "electron_density_of_states_mass_mₑ": 0.23, "effective_density_of_conduction_states_at_300_K_per_cm3": 2.7e+18, "conduction_bottom_at": "Γ", "distance_to_the_next_conduction_band_eV": 0.46, "hole_mass_mₑ": 1.7, "hole_masses_by_direction_mₑ": {"at 16° from a": 0.62, "at 10° from [110]": 5.8, "normal to the ab plane": "over 50"}, "hole_density_of_states_mass_mₑ": 2.8, "effective_density_of_valence_states_at_300_K_per_cm3": 1.2e+20, "valence_top_at": "zone-boundary point k = (0, 0, 0.5)", "distance_to_the_next_valence_band_eV": 0.05}, "ground_state": {"method": "r²SCAN+rVV10", "program": "dft", "energy_above_hull_meV_per_atom": 5, "magnetic_order": "none"}, "notes_on_the_results": {"notes": ["The valence band comes within 0.02 eV of its top at Γ too.", "Holes, whose edge lies at the zone-boundary point k = (0, 0, 0.5): 0.62 mₑ at 16° from a, 5.80 at 10° from [110] and 83 normal to the ab plane, with a harmonic mean of 1.66. Their band comes within 0.02 eV of that edge at Γ, where the gap counts as direct. Their density-of-states mass, with all bands and valleys, is 2.80 mₑ. At the edge's own wavevector, the next band lies 0.16 eV lower. Among the states within 0.1 eV of the edge, that vertical distance falls to about 0.05 eV.", "The remaining notes are on the crystal's structure and ground state.", "The crystal lies 5 meV per atom above another structure of this formula, one built by analogy with a form of K₃InP₂, in space group Ibam.", "At its size, the gap in r²SCAN+rVV10 is typically 20 to 40% too narrow, by our tests, and can be under half the real one."]}, "run_times": {"this_property": ["r²SCAN+rVV10 single point with band energies, 6 runs (48 atoms, 18 k-points): from 30 s (bands at 22 k-points) to 5.8 min (bands at 320 k-points) on 16 vCPUs (AMD EPYC), summing to 20 min.", "BoltzTraP2, band interpolation and Boltzmann transport (48 atoms, 9 bands, 522 irreducible k-points): 13 s on 4 vCPUs (AMD EPYC).", "Together these used 5.2 vCPU-hours."]}}